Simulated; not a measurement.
{"formula": "SrAg2F6", "space_group": "Cmcm", "property": "orbital make-up of the electronic states", "method": {"name": "r²SCAN, with Löwdin's projections of the states", "program": "our DFT code", "known_error": "In our tests on 61 crystals, our DFT code and VASP agreed within 0.05 eV on a centre and 1 point on a share nine times in ten, but another choice of orbitals often changes a share by 10 to 60% of itself, and typically moves a centre by 0.1 eV, or by 0.3 for an early metal's d and 0.7 for a metal's p."}, "notes": ["Our DFT code projects the states on free atoms' orbitals, made orthogonal by Löwdin's method, and our own script averages over energy, so counts and shares are approximate.", "A shell's centre is the mean energy of the middle 80% of its filled states, over all its element's atoms, and its marks are the means around their 10% and 90% points. Its count includes its share of the bonds, so a formally empty shell has one too.", "What a shell has below the lowest energy that is counted, as in the 2s bands of N, O and F, is left out, so its count can be short.", "Energies are from the valence-band top, and states are counted down to −12 eV. A shell may have gaps between its marks, so its centre is a mean and needn't be a level. Weight in a distant band can pull a mark far out, and the centre too.", "The shares of the highest filled and the lowest empty state are means over any states that are degenerate with them. Those within 0.3 eV can differ, since a flatter band nearby can outweigh that state.", "The rest of the states lies in shells that aren't named, such as most elements' outer s, or in no orbital, as between the atoms. Most metals' empty p shells aren't projected on, so their neighbours' counts and shares take in part of that weight.", "The empty d shell of Sr is projected on for the shares, and not for the counts.", "The d shell of Sr is wide enough to take in part of the neighbours' states, so its weight in the filled states can be too high.", "The remaining notes are on the crystal's structure and ground state.", "r²SCAN can choose the wrong magnetic order, or give one to a crystal that really has none."], "caution": "The crystal's structure or ground state is in some doubt; see the notes after the results.", "values": {"filled_shells": {"Ag 4d": {"electrons_per_atom": 9.3, "centre_eV": -2.3, "lower_mark_eV": -4.7, "upper_mark_eV": -0.6}, "F 2p": {"electrons_per_atom": 5.7, "centre_eV": -2.86, "lower_mark_eV": -4.7, "upper_mark_eV": -0.9}}, "shares_within_0.3_eV_of_the_valence_band_top_percent": {"F 2p": 52, "Ag 4d": 46, "the rest": 2}, "shares_within_0.3_eV_of_the_conduction_band_bottom_percent": {"Ag 4d": 56, "F 2p": 41, "Sr 4d": 1, "the rest": 2}, "shares_of_the_highest_filled_state_percent": {"F 2p": 53, "Ag 4d": 46, "the rest": 1}, "shares_of_the_lowest_empty_state_percent": {"Ag 4d": 57, "F 2p": 40, "Sr 4d": 1, "the rest": 2}}, "structure": {"cell": {"a": 11.743, "b": 8.568, "c": 5.717}, "sites": [["Ag", "8g", 0.2359, 0.1071, 0.25], ["Sr", "4c", 0, 0.7993, 0.25], ["F", "8e", 0.1191, 0, 0], ["F", "16h", 0.1447, 0.3242, 0.5057]], "relaxed_in": "r²SCAN", "starting_structure": "a calculated one from the Alexandria database"}, "ground_state": {"method": "r²SCAN", "program": "our DFT code", "energy_above_hull_meV_per_atom": 102, "magnetic_order": "antiferromagnetic"}, "notes_on_the_results": {"notes": ["The remaining notes are on the crystal's structure and ground state.", "The crystal's relaxation began in space group C2/c with 18 atoms in the primitive cell, and ended within 0.03 Å of the higher symmetry of space group Cmcm.", "Without a U, the gap in r²SCAN of a compound with moments on an open d shell can be several times too narrow."]}, "run_times": {"this_property": ["Our DFT code, r²SCAN single point with density of states, 2 runs (36 atoms, 48 k-points, 320-point k-mesh for the density of states, spin-polarised): 5.5 min each on 16 vCPUs (AMD EPYC).", "Of these, the runs added for the analysis of the shells (methods run: r²SCAN) used 88 vCPU-minutes.", "Of these, the runs added for the analysis of the band edges (methods run: r²SCAN) used 89 vCPU-minutes.", "A calculation may also rest on runs that weren't added for it."]}}